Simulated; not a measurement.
{"formula": "Sr2MgAu3Ge4", "space_group": "P-4m2", "property": "optical response and colour of a metal", "method": {"name": "r²SCAN", "program": "dft", "known_error": "In our tests on 21 metals, its reflectance near 633 nm missed the measured one by 4 percentage points in the median, but by 19 to 28 in copper, TiN and AuAl₂, and in an earlier test by 38 in VN."}, "notes": ["The spectrum is that of independent particles, without local fields or spin–orbit coupling. The free electrons' damping isn't calculated, but taken as 0.1 eV. The transitions between bands are smeared by 0.1 eV, and their lifetimes, which would smooth peaks and dips, are left out.", "A reflectance is a flat surface's at normal incidence, and the colour is that of its mirror reflection in daylight. They and ε are means over polarisations. The film is free-standing and has that mean ε, and the sunlight is AM1.5G. The sphere is far smaller than the wavelength, and a value for a range is a mean over photon energy. The dip is the lowest clear local minimum from 390 to 750 nm, and its place is only rough.", "r²SCAN puts the filled d bands of Au too high, so any transitions from them begin too low, in a true metal by some tenths of an eV.", "The lowest plasmon is taken as the first energy at which ε₁ rises through zero with an ε₂ under 2, or under 5 if that zero is sharp. The strongest peak of energy loss can lie far higher. Over 8 eV ε₁ often grazes zero, so the plasmon can be many eV wide, and another zero could have counted. Its energy hasn't been tested against measurement."], "values": {"unscreened_plasma_energy_of_free_electrons_eV": 4.25, "least_unscreened_plasma_energy_over_polarisations_eV": 3.06, "polarisation_of_plasmon_and_onset": "across c", "lowest_plasmon_eV": 12.84, "interband_onset_eV": null, "reflectance_percent": {"450 nm": 39, "550 nm": 42, "633 nm": 47, "650 nm": 49}, "permittivity_at_633_nm": {"ε1": -1.8, "ε2": 8.9}, "dip_in_reflectance": {"wavelength_nm": 440, "reflectance_percent": 39}, "interband_ε2": {"0.5 eV": 94, "0.75 eV": 44, "1 eV": 24, "1.25 eV": 20, "1.5 eV": 15, "2 eV": 8.5, "3 eV": 12, "5 eV": 6.7}, "plasmonic_quality_−ε1/ε2_at_633_nm": 0.21, "colour_CIELAB": {"L*": 71, "a*": 2, "b*": 3, "C*": 4}, "sunlight_absorbed_by_an_opaque_piece_percent": 42, "daylight_through_a_10_nm_film_percent": 40, "width_of_hyperbolic_range_eV": 0.0, "absorption_of_a_small_sphere_in_water_um2_per_um3": {"400 to 700 nm": 21, "700 to 1350 nm": 7.4}, "mean_interband_ε2_from_800_to_2500_nm": 34}, "structure": {"cell": {"a": 4.414, "c": 11.154}, "sites": [["Sr", "2g", 0, 0.5, 0.254], ["Mg", "1a", 0, 0, 0], ["Au", "1b", 0.5, 0.5, 0], ["Au", "2g", 0, 0.5, 0.6306], ["Ge", "1c", 0.5, 0.5, 0.5], ["Ge", "1d", 0, 0, 0.5], ["Ge", "2g", 0, 0.5, 0.8591]], "relaxed_in": "r²SCAN", "starting_structure": "a calculated one from the Alexandria database"}, "ground_state": {"method": "r²SCAN", "program": "dft", "energy_above_hull_meV_per_atom": 40, "magnetic_order": "none"}, "notes_on_the_results": {"notes": ["The free electrons' plasma energy is 4.25 eV (4.7 across c and 3.1 along c). The plasmon is given for light polarised across c, where the crystal conducts best. That polarisation's ε₁ first rises through zero at 2.29 eV, but with an ε₂ of 8.6 that is too damped to count as a plasmon. The lowest zero that is sharp, or has little loss, is the plasmon at 12.84 eV.", "Up to 8 eV, the mean ε₂ of the transitions between bands has a local peak of 13 at 3.2 eV. For light polarised across c, the ε₂ of the transitions between bands is already over 1 at 0.3 eV, the lowest energy that is looked at, so no onset is given. A clear window, in which it stays under 1 just above the plasmon, is looked for only where the plasmon lies under 5 eV.", "At 633 nm, by axis, ε is −4.8 + 9.1i across c and 4.0 + 8.4i along c. Depending on the polarisation, it reflects 54% across c and 33% along c, a contrast of 21 points.", "The absorption of a small sphere of it in water has no strong, clear peak between 0.5 and 5 eV, but rises to 79 μm² per μm³ by 5 eV. The sphere's plasmon needs ε₁ near −3.5 and a small ε₂.", "From 1.82 eV to 2.29 eV, ε₁ is negative for one polarisation and positive for another, and that is the widest of several such stretches. But to count as hyperbolic it has to be larger in size than ε₂ in both, and no such range is 0.05 eV wide. Within that stretch it comes nearest at 1.97 eV, where ε is −4.6 + 9.0i across c and 4.3 + 8.5i along c."]}, "run_times": {"this_property": ["r²SCAN single point with independent-particle optics (10 atoms, 294 k-points, 147-point k-mesh for the optics, 145 bands, k·p interpolation between the k-points): 72 s on 4 vCPUs (AMD EPYC)."]}}